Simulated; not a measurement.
{"formula": "Na2Nb4O11", "space_group": "Cc", "property": "Bader charges", "method": {"name": "r²SCAN, with Bader's analysis of the density", "program": "our DFT code", "known_error": "In our tests on over 100 crystals, our DFT code's and VASP's mean charges of an element differed by 0.01 e in the median, and by about 0.3 e at most, in perchlorates, where our DFT code's match a calculation with all the electrons."}, "notes": ["Sites are numbered by element in the order of the structure's list, and are given only where an element's atoms differ by 0.05 e or more.", "A Bader charge is not an oxidation state: in a salt it's usually smaller, and in an alloy it also counts how the atoms share the space.", "Our own script averages the atoms' charges, and gives any maximum of the density on a bond between two like atoms of a non-metal or metalloid to those atoms.", "The remaining notes are on the crystal's structure and ground state.", "In a wide-gap oxide of Ti, V, Nb, Ta, Mo or W, the gap in r²SCAN is typically 0 to 15% below the measured edge of absorption, by our tests."], "structure": {"cell": {"a": 11.039, "b": 6.122, "c": 12.738, "beta": 106.21}, "sites": [["Na", "4a", 0, 0.2386, 0], ["Na", "4a", 0.1775, 0.2477, 0.5122], ["Nb", "4a", 0.087, 0.1252, 0.7477], ["Nb", "4a", 0.2694, 0.4224, 0.2587], ["Nb", "4a", 0.3289, 0.2401, 0.0021], ["Nb", "4a", 0.4152, 0.0764, 0.7602], ["O", "4a", 0.0125, 0.1358, 0.5983], ["O", "4a", 0.0915, 0.4841, 0.7568], ["O", "4a", 0.172, 0.1367, 0.9197], ["O", "4a", 0.2076, 0.1332, 0.2567], ["O", "4a", 0.2506, 0.2479, 0.7292], ["O", "4a", 0.2572, 0.4103, 0.1026], ["O", "4a", 0.3234, 0.5132, 0.9156], ["O", "4a", 0.3586, 0.0118, 0.6028], ["O", "4a", 0.4356, 0.2537, 0.2894], ["O", "4a", 0.4302, 0.0897, 0.9171], ["O", "4a", 0.478, 0.3638, 0.7618]], "relaxed_in": "r²SCAN", "starting_structure": "a measured one from the Crystallography Open Database"}, "values": {"mean_charges_e": {"Na": 0.91, "Nb": 2.9, "O": -1.22}, "charges_of_unlike_sites_e": {"O1": -1.2, "O2": -1.22, "O3": -1.22, "O4": -1.17, "O5": -1.24, "O6": -1.23, "O7": -1.25, "O8": -1.24, "O9": -1.24, "O10": -1.24, "O11": -1.17}, "mean_basin_volumes_Å3": {"Na": 9.3, "Nb": 8.9, "O": 13.9}}, "ground_state": {"method": "r²SCAN", "program": "our DFT code", "energy_above_hull_meV_per_atom": 6, "magnetic_order": "none"}, "run_times": {"this_property": ["Our DFT code, r²SCAN single point with Bader charges (34 atoms, 100 k-points): 28 s on 16 vCPUs (AMD EPYC)."]}}